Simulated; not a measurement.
{"formula": "Ca2Pt2O7", "space_group": "Fd-3m", "property": "magnetic ordering temperature, exchange couplings and magnons", "method": {"name": "r²SCAN linear response, with a classical Monte Carlo", "program": "The DFT code and UppASD 6.0.2"}, "notes": ["These values belong to the calculated collinear order, which may well not be the real one, and another order would have others.", "The spins are turned slightly, with all the electrons free to relax, and the energy is mapped on E = −Σ J e·e over pairs of unit vectors, so a positive J favours parallel spins.", "The Curie–Weiss temperature is much rougher than an ordering temperature, and can have the wrong sign where couplings compete.", "A coupling's neighbours are the number of such pairs that an atom of its first site has, on average.", "An element's sites are numbered as they come in the structure.", "The values leave out spin–orbit coupling.", "The remaining notes are on the crystal's structure and ground state.", "Without a U, r²SCAN can turn an insulating oxide or halide with moments into a metal.", "The magnetic orders were compared without spin–orbit coupling, which is strong on Pt, and can change which is lowest.", "r²SCAN can give a metal moments that are too large, or that the real one lacks, and can choose the wrong order."], "caution": "Some of these results are doubtful; see the notes after them.", "structure": {"origin_choice": 2, "cell": {"a": 10.218}, "sites": [["Ca", "16c", 0, 0, 0], ["Pt", "16d", 0.5, 0.5, 0.5], ["O", "8a", 0.125, 0.125, 0.125], ["O", "48f", 0.4213, 0.125, 0.125]], "relaxed_in": "r²SCAN", "starting_structure": "a calculated one from the Alexandria database"}, "values": {"curie_temperature_K": 114, "mean_field_temperature_K": 198, "curie_weiss_temperature_K": 198, "model_keeps_the_order": true, "magnon_bandwidth_meV": 178, "mean_spins_with_what_they_induce_μB": {"Pt": 0.97}, "chief_couplings": [{"pair": "Pt–Pt", "distance_Å": 3.61, "neighbours": 6, "J_meV": 9.7}, {"pair": "Pt–Pt", "distance_Å": 6.26, "neighbours": 12, "J_meV": -1.5}, {"pair": "Pt–Pt", "distance_Å": 7.23, "neighbours": 6, "J_meV": 2.2}, {"pair": "Pt–Pt", "distance_Å": 7.23, "neighbours": 6, "J_meV": 0.2}, {"pair": "Pt–Pt", "distance_Å": 8.08, "neighbours": 12, "J_meV": 0.37}, {"pair": "Pt–Pt", "distance_Å": 9.56, "neighbours": 24, "J_meV": -0.35}]}, "ground_state": {"method": "r²SCAN", "program": "dft", "energy_above_hull_meV_per_atom": 39, "magnetic_order": "ferromagnetic"}, "notes_on_the_results": {"notes": ["An oxide or a halide without a gap is often a false metal, whose couplings can be far from the real crystal's.", "In this calculation it is a metal. The moments on O1 (0.29 μB) and O2 (0.15 μB) count as induced, and not as spins. Induced moments are by Hirshfeld's partitioning.", "All of one atom's couplings add up to: Pt +51.2 meV. The model fades them out between 12 and 24 Å, and each sum is of the faded ones, though the chief couplings are given whole.", "In the model this order is stable against every small turn, so no spiral, canting or other order lies lower.", "Moments this small change their size as they turn, which the model leaves out, so the temperatures may be wrong by a factor of two or more. Couplings that oppose this order cancel 38% of those that favour it. The Monte Carlo's figure is sensitive to errors in that share.", "The magnons are from linear spin-wave theory without anisotropy, and the stiffness D of ħω = Dq² is 168 meV Å². That is an exchange stiffness A of 0.98 pJ/m. But the long waves depend too much on distant couplings for that to be given as a value. The higher magnons would be broadened by the electrons' spin flips. The model holds these small moments at a fixed size, so its magnons may be far off.", "The response is on a k-mesh of 343 points, with a smearing of 0.1 eV.", "A metal's distant couplings converge slowly. In our test on 142 metals of up to 16 atoms, by the force theorem, a k-mesh 1.5 times as fine, with the couplings faded out by 36 Å, changed the mean-field temperature by a median 1%. It changed those stiffnesses and magnon speeds that we would give as values by a median 3%, and one in ten by over 14%, and it reversed the order's stability against small turns in 9 of the metals.", "The remaining notes are on the crystal's structure and ground state.", "The Pt ions lie on a symmetry axis and, by a rough count from the net moment, may have their d level partly filled. Uniform strains that split it led to no clearly lower state, but no run started from a Jahn–Teller distortion that alternates from ion to ion. So r²SCAN could have missed a gap that needs such a distortion, or an order of the orbitals or charges."]}, "run_times": {"this_property": ["r²SCAN single point (22 atoms, 4×4×4 k-mesh, spin-polarised, light settings): 16 s on 4 vCPUs (AMD EPYC).", "r²SCAN single point with exchange couplings (22 atoms, 7×7×7 k-mesh, spin-polarised): 11 min on 8 vCPUs (Intel Xeon).", "UppASD, classical Heisenberg Monte Carlo temperature scan with the model's ground state and spin waves (4 spins and 1,732 couplings per cell, supercells of some thousands of spins): 10 min on 2 vCPUs (AMD EPYC).", "Together these used 1.8 vCPU-hours."]}}